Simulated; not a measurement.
{"formula": "V2O3", "space_group": "R-3c", "property": "sound speeds, the Debye temperature, and rough estimates of the thermal conductivity", "method": {"name": "Christoffel's equation for sound, starting from the crystal as relaxed in optB88-vdW", "program": "VASP 6.6.1", "run_in": "optB88-vdW", "by_quantity": ["Debye temperature, longitudinal speed of sound, transverse speed of sound: optB88-vdW, from the elastic constants"], "in_general": "The elastic constants, from strained cells in the ground state's own method, give the speeds and the Debye temperature. Cahill's model gives the conductivity of a glass, and Slack's formula a rough one for the crystal, with no scattering calculated and the anharmonicity guessed from Poisson's ratio. In our test on 51 measured crystals, with r²SCAN's elastic constants, Slack's was typically off by a factor of 2.6, either way. The ground state's own program gives the stresses. Our own scripts fit the elastic constants to them, and apply the published formulas.", "caveats": ["The ground state's runs didn't search the filling of the open d or f shell, so a state of lower energy, perhaps with a gap, may have been missed."]}, "values": {"longitudinal_sound_speed_of_a_polycrystal_in_km/s": 8.23, "shear_sound_speed_of_a_polycrystal_in_km/s": 4.39, "Debye_mean_of_the_sound_speeds_in_km/s": 4.86, "highest_sound_speed_in_any_direction_in_km/s": 8.9, "lowest_sound_speed_in_any_direction_in_km/s": 3.82, "acoustic_impedance_of_a_polycrystal_in_MRayl": 41.8, "Debye_temperature_from_the_elastic_constants_in_K": 676, "least_lattice_thermal_conductivity_at_300_K_by_Cahill's_model_in_W/(m_K)": 1.5, "lattice_thermal_conductivity_at_300_K_by_Slack's_formula_in_W/(m_K)": null}, "structure": {"cell": {"a": 4.885, "c": 14.237}, "sites": [["V", "12c", 0, 0, 0.1571], ["O", "18e", 0.3207, 0, 0.25]], "relaxed_in": "optB88-vdW", "starting_structure": "a measured one from the Crystallography Open Database"}, "notes_on_the_results": {"notes": ["Sound, from the elastic constants by VASP's optB88-vdW: in a polycrystal 8.23 km/s lengthwise and 4.39 in shear, from a bulk modulus of 213 GPa, a shear modulus of 97.8 GPa and a density of 5.08 g/cm³. Its acoustic impedance is 41.8 MRayl.", "The three waves' speeds in km/s are 7.77, 5.23 and 3.96 along a; 8.29, 5.12 and 5.12 along c. Over all directions they range from 3.82 to 8.90.", "Debye temperature: 676 K, from a mean speed of 4.86 km/s, which is over the single crystal's directions and weights the slowest waves most.", "Cahill's model gives 1.50 W/(m K) at 300 K for the conductivity that its lattice would have as a glass, which is roughly the least that it could have.", "In optB88-vdW it is a metal, whose electrons carry and scatter heat, so Slack's estimate is left out."]}, "run_times": {"this_calculation": ["The learned potential PET-OMat, finite-difference Hessian to precondition DFT's relaxation, 9 runs (20 atoms): 12 to 15 s each on 4 vCPUs (AMD EPYC), summing to 2.0 min.", "VASP, optB88-vdW relaxation in a fixed cell for the elastic constants, 9 runs (20 atoms, 770 k-points, spin-polarised): from 49 min (3 steps) to 6.4 h (6 steps) on 32 vCPUs, summing to 26 h.", "Together these used 831 vCPU-hours."]}}